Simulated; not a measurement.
{"formula": "K2PdF6", "space_group": "P-3m1", "property": "refractive index and optical absorption", "method": {"name": "r²SCAN by independent particles, moved to HSE06's gap, without excitons, local fields, phonons or spin–orbit coupling", "program": "dft", "known_error": "In our tests on 54 crystals with direct gaps over 1.2 eV, it missed the refractive index measured below the gap by 3% on average, while Abbe numbers were about a quarter too high, and absorption near the edge was often only half the measured."}, "notes": ["If this gap lies between the filled and the empty d levels of Pd, excitations within that shell can absorb light far below it.", "The onsets share the error of HSE06's gap. We have no test on such crystals, and in our tests on nine compounds of Pd, Pt or Ir without moments, none an oxide, fluoride or chloride, HSE06 missed the measured gap by 0.3 eV on average, either way.", "The remaining notes are on the crystal's structure and ground state.", "In our tests on compounds of Rh, Ir, Pd, Pt or Au with oxygen or a halogen, the gap in r²SCAN was typically 30 to 50% narrower than HSE06's, which may itself be too wide."], "caution": "The crystal's structure or ground state is in some doubt; see the notes after the results.", "values": {"refractive_index_at_long_wavelengths": 1.63, "electronic_permittivity": 2.66, "refractive_index_at_589_nm": 1.66, "refractive_index_at_589_nm_by_polarisation": {"across c": 1.67, "along c": 1.63}, "birefringence_at_long_wavelengths": 0.045, "birefringence_at_589_nm": 0.049, "abbe_number": 34, "onset_of_direct_absorption_at_1_per_μm_eV": 4.62, "onset_above_band_gap_eV": 0.23, "onset_of_direct_absorption_at_10_per_μm_eV": 6.01, "direct_absorption_at_589_nm_per_μm": 0, "efficiency_of_an_ideal_solar_cell_0.5_μm_thick_by_direct_absorption_percent": 0.0}, "structure": {"cell": {"a": 5.709, "c": 4.616}, "sites": [["K", "2d", "1/3", "2/3", 0.2835], ["Pd", "1a", 0, 0, 0], ["F", "6i", 0.1627, 0.8373, 0.7736]], "relaxed_in": "r²SCAN", "starting_structure": "a calculated one from the Materials Project"}, "ground_state": {"method": "r²SCAN", "program": "dft", "energy_above_hull_meV_per_atom": 0, "magnetic_order": "none"}, "notes_on_the_results": {"notes": ["Every transition is moved up by 1.78 eV, which makes the least direct gap 4.40 eV, as in HSE06. That is also its band gap, to within 0.02 eV.", "The transition across r²SCAN's least direct gap, at L, is forbidden or nearly so: its Kane energy 2|p|²/m is under 0.01 eV. The first transition at that point whose mean Kane energy is 1 eV or more lies 2.93 eV higher.", "The polarisations' onsets lie close together: their spread, from where one reaches 1 per μm to where all do, is 0.03 eV.", "Up to 11 eV, the mean ε₂, smoothed, has peaks of 0.25 at 4.8 eV, 5.2 at 6.6 eV and 11 at 7.8 eV.", "The remaining notes are on the crystal's structure and ground state.", "Learned potentials relaxed some other structures of this formula and put them higher, and DFT didn't calculate them, so one may still be lower."]}, "run_times": {"this_property": ["HSE06 single point with band energies (9 atoms, 80 k-points, bands at 5 k-points): 14 s on 16 vCPUs (AMD EPYC).", "r²SCAN single point with independent-particle optics, 2 runs (9 atoms, 150 k-points): 6 s (1 k-point for the optics, 20 empty bands) and 4.8 min (34 empty bands) on 4 vCPUs (AMD EPYC).", "Together these used 23 vCPU-minutes."]}}